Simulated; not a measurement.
{"formula": "Bi5Ti2O12", "space_group": "C2/m", "property": "band gap", "method": {"name": "HSE06, without phonons or spin–orbit coupling", "program": "dft", "known_error": "We have no test on such magnets, and in our tests on 44 magnetic insulators of 3d metals HSE06 missed the measured gap by 0.7 eV on average."}, "notes": ["The least direct gap is taken within one spin.", "Spin–orbit coupling, which is left out, may narrow or close this gap.", "In our tests on 266 insulators with bismuth, it took 0.45 eV off the gap in the median, and up to 1.7.", "HSE06's band edges were sought on its k-mesh, at points where the ground state's bands lie at or near their edges, and where its own levels pointed to a narrower gap. So a place that symmetry doesn't fix is usually taken from those bands, and is only rough.", "HSE06 with spin–orbit coupling isn't set up here for magnets.", "Coordinates of k are in the reciprocal axes of the conventional cell.", "The remaining notes are on the crystal's structure and ground state.", "Without a U, r²SCAN can turn an insulating oxide or halide with moments into a metal.", "r²SCAN can give a metal moments that are too large, or that the real one lacks, and can choose the wrong order."], "caution": "The crystal's structure or ground state is in some doubt; see the notes after the results.", "values": {"band_gap_eV": 0.47, "gap_type": "between opposite spins", "valence_top_at": "zone-boundary point k = (1, 0, −0.5)", "conduction_bottom_at": "near k = (0.67, 0, 0.02)", "least_direct_gap_eV": 1.06, "least_direct_gap_at": "near k = (0, 0.62, 0)", "band_gap_with_spin_orbit_eV": null, "sizes_of_the_largest_moments_within_atomic_spheres_μB": {"O": 0.16, "Bi": 0.1}}, "structure": {"cell": {"a": 12.65, "b": 6.057, "c": 7.321, "beta": 107.63}, "sites": [["Bi", "2a", 0, 0, 0], ["Bi", "4i", 0.308, 0, 0.149], ["Bi", "4i", 0.3125, 0, 0.6669], ["Ti", "4h", 0, 0.2383, 0.5], ["O", "4i", 0.0017, 0, 0.3241], ["O", "4i", 0.4996, 0, 0.6799], ["O", "8j", 0.1418, 0.2417, 0.073], ["O", "8j", 0.1598, 0.2676, 0.5867]], "relaxed_in": "r²SCAN", "starting_structure": "a calculated one from the Alexandria database"}, "ground_state": {"method": "r²SCAN", "program": "dft", "energy_above_hull_meV_per_atom": 62, "band_gap_eV": 0.0, "band_gap_with_spin_orbit_eV": 0.0, "magnetic_order": "ferromagnetic", "kind_of_order_is_decided_in_this_method": false}, "notes_on_the_results": {"notes": ["The valence top is in the majority spin, and the conduction bottom in the other.", "The remaining notes are on the crystal's structure and ground state.", "The magnetic order is undecided, since the lowest states are too close to rank with confidence."]}, "run_times": {"this_property": ["HSE06 single point with band energies, 2 runs (19 atoms, 60 k-points, spin-polarised): 4.7 min (bands at 6 k-points) and 7.3 min (bands at 14 k-points) on 16 vCPUs (AMD EPYC).", "PBEsol+U single point (19 atoms, 12 k-points, spin-polarised): 9 s on 4 vCPUs (AMD EPYC).", "HSE06 single point (19 atoms, 60 k-points, spin-polarised): 3.1 min on 16 vCPUs (AMD EPYC).", "Together these used 4.0 vCPU-hours."]}}